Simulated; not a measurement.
{"film": "amorphous In–Ga–Zn oxide (In:Ga:Zn = 3:1:1)", "defect": "one H in an oxygen vacancy", "method": "Plane-wave PAW DFT in VASP 6.6.1, with the potentials In_d, Ga_d_GW, Zn, O and H, at 450 eV, in a periodic amorphous cell of about 72 metal atoms, made self-consistent at the one k-point (¼, ¼, ¼). Each run begins with a rough one in PBEsol, which in a charged cell gives a BRMIX warning, as it starts from neutral atoms. Every run is a single point at a structure that r²SCAN relaxed in our DFT code, in a cell that a learned potential had quenched. A defect's structure is a minimum from a search about one site. It needn't be the lowest there, nor its charge the stable one. The cell has one defect for about 100 O, and a uniform background cancels any charge. Its O are matched to the perfect film's by the least movement, which also names any vacant site, and a distance from the defect is from the nearest of that site and its H. r²SCAN and LAK are meta-GGAs, and HSE06 is a screened hybrid. A shift is a core electron's binding energy, as XPS sees it, less its element's mean in the perfect cell. An initial-state shift has no hole, and is that of the depth of r²SCAN's 1s level, for the metals too. A shift with the hole comes from the cost in total energy of taking an electron from one atom's O 1s, In 3d, Ga 2p or Zn 2p shell and out of the cell, while the valence electrons relax, without spin, and the atoms and the other core electrons are held. That cost less the 1s level's depth is set against its mean over eight O, or two atoms of that metal, drawn at random from the perfect cell, and the difference is added to the initial-state shift. A defect's cell is aligned with the perfect one on the levels of the half of the atoms that lie furthest from the defect. The atoms described are any hydroxyl's O, the nearest metal to any H on metal and, where electrons are trapped, the nearby metal or pair of metals whose spheres gain most s electrons in r²SCAN. Beside an H, those must also match the metals that hold the electrons in our DFT code. If that leaves no O or no metal, the most changed one is added, which is that within 4 Å whose 1s level the defect moves most, up or down. In, Ga and Zn count as bonded to O within 2.65, 2.35 and 2.5 Å, and to H within 2.45, 2.2 and 2.25, and H to O within 1.3.", "film's_making": "The film is modelled by 8 cubic, periodic and stoichiometric cells of 168 atoms, with no surface and no hydrogen of their own. A learned potential cooled each from a melt, at 10 K/ps from 1,900 to 700 K, at no pressure. r²SCAN relaxed the cells to zero pressure, though a cube keeps a shear stress of about 1 GPa, and aged them: it put a vacancy (neutral, and +2) or a proton at each O, or a hydride beside each metal atom, relaxed, undid that and relaxed again, and kept any form that was over 0.04 eV lower with no O–O or metal–metal bond. A wider search can still find lower ones. A sputtered or ALD film isn't made so, and its structure may differ.", "known_errors": "An initial-state shift can have the wrong sign beside a defect: in our first 450 or so defects, r²SCAN's hole added 0.4 to 1.0 eV at a hydroxyl, and took 0.3 to 1.0 eV from a metal with trapped electrons, 0.2 ± 0.1 from a hydride's metal and 0.1 ± 0.2 from an O beside a vacancy. Beside a charged defect that was alone, with no free carriers, the shifts would be roughly 0.2 eV higher for each positive charge and lower for each negative one, which can be 100% of them, and that isn't added. The few drawn atoms leave the zero of the shifts with a hole unsure by about 0.04 eV, or 8% of a shift of 0.5 eV. In five defects' cells, a cutoff of 600 eV or four k-points moved r²SCAN's shifts by at most 0.01 eV, or 2% of their mean size. Between gases, such shifts were within about 5% of those of PySCF with all electrons, though each metal had only two or three gases. No larger cell was tried, and no second code has repeated a film.", "lab_check": "Against hydroxyls' measured O 1s shifts in eight crystalline hydroxides and oxyhydroxides, r²SCAN's were 14% (0.16 eV) off on average, mostly too small, which passes our bar of 25%. LAK's and HSE06's were 12% off. In amorphous InGaZnO₄, ZnGa₂O₄ and ZnAl₂O₄, seven separations of O 1s from a metal's line, less the same in that metal's own oxide, were 92% (0.23 eV) off in r²SCAN, which misses that bar, though the sources themselves scatter by 0.1 to 0.3 eV. The shifts of metal–metal bonds in GaSe and InSe had the right sign and were 33% too small, but are too few for a test. No shift at a vacancy or a hydride was checked.", "series": "XPS shifts: single H atoms in oxygen vacancies in amorphous In–Ga–Zn oxide (In:Ga:Zn = 3:1:1)", "cell": {"name": "cell 3, site 118, from a later search", "atoms_with_no_defect": "In42 Ga14 Zn14 O98", "side_Å": 13.0, "film's_density_g/cm³": 6.27}, "charge": "−1", "hydrogen_is": "H on metal", "metals_about_the_vacant_site_in_the_perfect_film": "In2Zn2", "atoms_within_4_Å_of_the_defect_or_described_below,_by_their_numbers_in_this_cell,_xyz_in_Å": "the vacant site: -0.79 -0.08 0.21; H 167: 0.00 0.00 0.00; Zn 59: 0.67 0.32 1.42; Zn 69: -0.82 0.16 -1.46; In 22: -3.09 0.34 -0.27; Zn 65: -1.52 -1.60 2.02; O 114: 1.84 -1.69 0.72; O 156: -1.29 -2.63 0.32; O 92: 2.41 1.15 0.92; In 41: 1.12 -2.22 -1.36; O 149: 0.35 1.26 -2.57; O 121: 0.05 -0.78 2.92; O 129: -0.71 -1.70 -2.29; O 83: -0.05 3.02 -0.25; O 101: 2.39 -0.57 -1.78; O 147: -3.21 -0.54 1.98; O 138: 0.19 2.10 2.28; O 87: -2.73 2.13 1.29; Ga 46: -2.16 -2.57 -1.33; Ga 45: 1.75 2.75 0.22; Ga 42: -1.10 3.02 1.34; O 130: -3.56 -1.42 -1.44; Ga 51: 2.16 1.06 -2.60; Ga 43: -0.36 2.87 -2.10; In 19: 3.60 -0.60 -0.08; O 80: -2.11 2.49 -2.45; O 152: 2.64 2.59 -1.51", "about_this_form": ["In r²SCAN this form's highest filled level lies over the conduction edge or within 0.3 eV of it, so in a larger cell the band may take its electrons.", "The perfect film here is a lower form of the cell, to which the search for this defect led, though the drawn atoms are the first form's.", "Its H is bonded as at charge +1, and metals nearby trap the two further electrons. Except in Ga-rich films with no In, such forms nearly always lie over their site's form at +1 in HSE06, even with the Fermi level at the conduction edge.", "The film doesn't go back once this defect is undone, so its changes include a lasting rearrangement."], "atoms": [{"line": "O 1s of atom 121", "is": "the most changed O within 4 Å", "neighbours_(and_how_many_O_each_metal_has)": "Zn at 1.96 Å (4 O), Zn at 1.96 Å (4 O), Zn at 1.98 Å (4 O), In at 2.14 Å (6 O)", "from_the_defect_Å": 2.92, "in_the_perfect_film": "Zn at 1.92 Å (4 O), Zn at 1.97 Å (5 O), Zn at 1.98 Å (5 O), In at 2.13 Å (6 O)", "moved_from_there_Å": 0.09, "initial-state_shift_in_r²SCAN_eV": 0.46, "of_which_the_change_from_the_perfect_film_eV": 0.57, "shift_with_the_hole_eV": {"r²SCAN": 0.43, "LAK": 0.39, "HSE06": 0.39}}, {"line": "Zn 2p of atom 59", "is": "the nearest metal to an H on metal", "neighbours": "O at 1.96, 1.99, 2.04 and 2.43 Å; H at 1.60 Å; nearest metal Ga at 2.91 Å", "from_the_defect_Å": 1.6, "in_the_perfect_film": "O at 1.96, 1.97, 1.99, 2.01 and 2.41 Å; nearest metal Zn at 2.88 Å", "moved_from_there_Å": 0.22, "initial-state_shift_in_r²SCAN_eV": 0.37, "of_which_the_change_from_the_perfect_film_eV": 0.77, "shift_with_the_hole_eV": {"r²SCAN": -0.01, "LAK": -0.04, "HSE06": -0.06}}, {"line": "In 3d of atom 22", "is": "a metal with a share of the trapped electrons", "neighbours": "O at 2.11, 2.17, 2.40 and 2.42 Å; nearest metal Zn at 2.57 Å", "from_the_defect_Å": 2.39, "in_the_perfect_film": "O at 2.07, 2.13, 2.17, 2.21 and 2.31 Å; nearest metal Zn at 3.16 Å", "moved_from_there_Å": 0.33, "s_electrons_gained_in_r²SCAN": 0.22, "initial-state_shift_in_r²SCAN_eV": 0.13, "of_which_the_change_from_the_perfect_film_eV": -0.25, "shift_with_the_hole_eV": {"r²SCAN": -0.53, "LAK": -0.57, "HSE06": -0.63}}, {"line": "Zn 2p of atom 69", "is": "a metal with a share of the trapped electrons", "neighbours": "O at 1.95 and 2.04 Å; H at 1.68 Å; nearest metal In at 2.57 Å", "from_the_defect_Å": 1.68, "in_the_perfect_film": "O at 1.91, 1.92, 1.95 and 2.27 Å; nearest metal In at 2.95 Å", "moved_from_there_Å": 2.44, "s_electrons_gained_in_r²SCAN": 0.09, "initial-state_shift_in_r²SCAN_eV": 1.13, "of_which_the_change_from_the_perfect_film_eV": 1.12, "shift_with_the_hole_eV": {"r²SCAN": 0.18, "LAK": 0.08, "HSE06": 0.09}}], "other_atoms_within_4_Å": {"columns": "the atom (and its neighbours), its distance from the defect in Å, its initial-state shift in r²SCAN, and the change in that from the perfect film, in eV", "rows": ["Zn 65 (4 O, was 5 O) 2.47 0.21 0.31", "O 114 (In4Zn) 2.60 -0.51 0.03", "O 156 (InGaZn, was In2GaZn) 2.61 0.17 0.04", "O 92 (In2GaZn) 2.82 0.26 0.06", "In 41 (5 O, was 6 O) 2.84 0.27 0.43", "O 149 (Ga2Zn) 2.88 0.14 -0.02", "O 129 (In2GaZn) 2.94 0.60 0.38", "O 83 (Ga3) 3.03 0.76 0.03", "O 101 (In3Ga, was In2Ga) 3.04 -0.12 0.09", "O 147 (In2GaZn) 3.04 0.75 0.08", "O 138 (InGaZn) 3.11 0.00 0.20", "O 87 (In3Ga) 3.13 0.38 -0.31", "Ga 46 (4 O) 3.23 -0.06 -0.20", "Ga 45 (4 O) 3.26 0.23 0.14", "Ga 42 (4 O) 3.31 0.01 0.00", "O 130 (InGaZn) 3.50 -0.39 -0.52", "Ga 51 (4 O) 3.54 0.08 0.07", "Ga 43 (4 O) 3.57 0.03 -0.08", "In 19 (6 O) 3.65 -0.43 -0.07", "O 80 (InGaZn) 3.92 0.17 -0.21", "O 152 (In2Ga2) 4.00 0.88 -0.10"]}, "initial-state_shifts_in_r²SCAN_of_the_cell's_97_O": {"mean_change_from_the_perfect_film_of_the_14_within_4_Å_eV": 0.02, "greatest_eV": {"here": 0.99, "at_the_same_sites_in_the_perfect_film": 0.98}, "number_over_+0.8_eV": {"here": 2, "at_the_same_sites_in_the_perfect_film": 2}}, "rough_addition_to_the_shifts_beside_the_defect_if_it_were_alone,_with_no_background_or_free_carriers,_as_a_point_charge_in_the_film's_calculated_static_permittivity_eV": -0.19, "mean_seconds_for_one_hole_on_16_vCPUs,_with_the_last_two_starting_from_r²SCAN's_orbitals": {"the start in PBEsol": 290, "r²SCAN": 472, "LAK": 614, "HSE06": 2477}, "run_times": ["r²SCAN ground state, with core levels and field gradients, in VASP, 2 runs (168 atoms): 654 to 845 s each on 16 vCPUs (AMD EPYC).", "single points with a core hole in r²SCAN, then LAK, then HSE06, in VASP, 4 runs (168 atoms): 3,067 to 4,251 s each on 16 vCPUs (AMD EPYC, Intel Xeon).", "LAK ground state, with core levels and field gradients, in VASP (168 atoms): 681 s on 16 vCPUs (Intel Xeon).", "HSE06 ground state, with core levels and field gradients, in VASP (168 atoms): 2,692 s on 16 vCPUs (Intel Xeon)."]}